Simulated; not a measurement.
{"formula": "Ag3AuSeS", "space_group": "I2_13", "property": "point defect", "of": {"defect": "Ag on Au's site"}, "method": {"name": "HSE06 supercell at one k-point, with the atoms held where r²SCAN left them after a search in PBEsol, and corrected for its size", "program": "VASP 6.6.1, with our DFT code for the band gap and the permittivities, and pydefect 0.10.1 for the correction"}, "notes": ["Charges from +2 to −2 were calculated, in a supercell of 48 atoms whose images lie 9.9 Å apart. There, at one mean-value k-point, away from Γ, VASP relaxed 13 defect structures with PBEsol, and then, with r²SCAN, the best at each charge that the defect held. A relaxation stops, often at its first step in the second functional, once it is predicted to gain under 4 meV more in the first or 8 meV in the second, and that gain is counted. One that runs out of steps may have up to 50 meV left. The size correction (after Kumagai and Oba) uses a static permittivity of 21, from our DFT code's perturbation theory with r²SCAN. That functional gives this crystal a direct gap of only 0.49 eV, so the permittivity is a rough one, from a coarse k-mesh that avoids the points of high symmetry.", "Where Ag has a partly filled d or f shell, its levels are less sure, since its structures and spins come from semilocal functionals, and a hybrid too can misplace such a shell.", "An electron that might trap itself beside it wasn't sought. Only the nearest neighbours are listed, so longer bonds may be left out.", "The remaining notes are on the crystal's structure and ground state.", "r²SCAN puts Cu's and Ag's filled d levels too high, so such a compound's gap is typically 0.6 to 1.1 eV too narrow, and can close."], "values": {"host_band_gap_eV": 1.0, "stable_charges": [0], "transition_levels": []}, "structure": {"cell": {"a": 9.905}, "sites": [["Ag", "12b", 0.3694, 0, 0.25], ["Ag", "12b", 0.8633, 0, 0.25], ["Au", "8a", 0.1245, 0.1245, 0.1245], ["Se", "8a", 0.4808, 0.4808, 0.4808], ["S", "8a", 0.2622, 0.2622, 0.2622]], "relaxed_in": "r²SCAN", "starting_structure": "a calculated one from the Materials Project"}, "ground_state": {"method": "r²SCAN", "program": "our DFT code", "energy_above_hull_meV_per_atom": 5, "magnetic_order": "none"}, "notes_on_the_results": {"notes": ["VASP then ran HSE06 on one of the defect's structures and on the perfect cell, with the atoms held. Those are the states that were stable in r²SCAN or might become so, with any other spin that lay lowest in PBEsol but that neither of the two could hold, and the hybrid hasn't tested any other charge. The valence-band top is the perfect cell's highest level, moved by r²SCAN's step from its k-point to the true top, and the gap of 1.0 eV is HSE06's by our DFT code. These values leave out spin–orbit coupling, which widens the ground state's gap by 0.02 eV.", "The defect is neutral at every Fermi level, with no level found in the gap. No positive state was found to be stable in the gap. No negative state was found to be stable in the gap.", "Counting from the valence-band top, the study from r²SCAN's energies, in the same gap, has no level in the gap.", "At a charge of 0, it has 1 S at 2.43 Å and 1 Se at 2.52 Å, where Au had 1 S at 2.36 Å and 1 Se at 2.47 Å."], "on_the_method": {"known_error": "This sort of defect wasn't checked systematically, but donors' levels deeper than 0.1 eV were 0.3 eV from measured ones on average, and anion vacancies' 0.5 eV."}}, "run_times": {"this_property": ["Our DFT code, HSE06 single point with band energies (24 atoms, 32 k-points, bands at 1 k-point): 2.5 min on 32 vCPUs (Intel Xeon).", "Our DFT code, r²SCAN single point with band energies (24 atoms, 32 k-points, bands at 4 k-points): 40 s on 4 vCPUs (Intel Xeon).", "Our DFT code, r²SCAN DFPT permittivity and Born charges with their ground state (24 atoms, 3×3×3 k-mesh): 20 min on 16 vCPUs (Intel Xeon).", "Our DFT code, r²SCAN DFPT Γ-point phonons with their ground state (24 atoms, 3×3×3 k-mesh): 68 min on 16 vCPUs (AMD EPYC).", "pydefect, finite-size charge corrections, 11 runs: 2 to 3 s each on 4 vCPUs (AMD EPYC), summing to 23 s.", "Its runs, timed or not, include those on the perfect crystal, and the semilocal search for the defect's structures."]}}